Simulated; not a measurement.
{"material": "amorphous SiO₂/largely crystalline HfO₂ with an oxide layer of 50% Ag and 50% Ba", "family": "dipole layers between amorphous silica and largely crystalline hafnia", "design": {"dopant": "Ag", "codopant": "Ba", "share": 50}, "added_cations_1e14_per_cm2": {"Ag": 3.63, "Ba": 3.63}, "method": "Learned potentials made this structure. NEP89 quenched the two films, and PET-MAD relaxed them, and then, with every mass set to 25 u, melted the middle of the stack at 5000 K, held it at 3200 K for 4.5 ps, cooled it to 1400 K in 9 ps and then to 100 K, and relaxed it. r²SCAN at 500 eV (PAW, Γ point, dipole correction) then relaxed it for up to 12 steps, towards 0.12 eV/Å. Atoms tagged 0 stayed where the potentials put them, and those tagged 2 moved as one body. The undoped stacks' and crystalline oxides' values were calculated beforehand in the DFT code, with the same PAW files. A threshold shift is the vacuum step of a blank, which is the same stack with a layer of HfO₂, less this stack's.", "check_against_measurements": "This method missed its check: for six elements, differences between mean shifts were 0.32 V off, where 0.25 was allowed and predicting no change gives 0.44. That supports a large change's direction, and not its size. The other quantities are unchecked. No measured shift was compared for Ag. No measured shift was compared for Ba.", "limits": "There is no silicon channel, gate metal or fixed charge, and the layer was put at the interface by hand. The potentials have no explicit long-range electrostatics. PET-MAD's energies favour large dipoles more than r²SCAN's do, so it probably exaggerates differences between layers. The slab's free faces can set its gap. The melt's height is fixed by an assumed volume for each oxide, which the added thickness mostly repeats.", "note": "This is one small glass. Its step scatters from glass to glass by 0.6 to 1.2 V, depending on the layer, so only the mean of many is a prediction. A state's shares are as the DFT code divides it among the atoms, and another division would give other shares.", "zero_of_the_shifts": "The blank only adds HfO₂ to HfO₂, which should shift nothing, yet its vacuum step lies 0.26 ± 0.05 V from that of the stack with no layer, for an unknown cause. So the zero of these shifts is unsure by about that much, and those from the blank were mostly more negative than the measured ones.", "threshold_shift_of_all_cells_V": {"mean": -1.157, "standard_error": 0.089, "cells": 121, "mean_from_the_stack_with_no_layer": -0.899}, "r2SCAN": {"vacuum_step_hafnia_less_silica_eV": -2.453, "slab_gap_eV": 2.444, "highest_filled_state_shares": {"Si": 0.02, "O": 0.37, "Hf": 0.0, "Ba": 0.0, "Ag": 0.6}, "lowest_empty_state_shares": {"Si": 0.02, "O": 0.43, "Hf": 0.09, "Ba": 0.04, "Ag": 0.42}, "threshold_shift_V": 1.08, "largest_force_left_eV_per_angstrom": 0.266, "dopants": {"Ag": {"effective_coordination_number": 2.84, "oxygen_bond_angstrom": 2.25, "share_of_its_oxygens_on_Si": 0.67, "share_of_its_oxygens_on_Hf": 0.33}, "Ba": {"effective_coordination_number": 5.36, "oxygen_bond_angstrom": 2.673, "share_of_its_oxygens_on_Si": 0.59, "share_of_its_oxygens_on_Hf": 0.53}}, "Si_O_Si_bridges": 42, "oxygens_on_one_Si": 12, "O_O_bonds": 0}, "structure_from_the_learned_potentials": {"cell_angstrom": [10.5, 10.5, 29.0], "elements": "Si Si Si O Si O Si O O O O Si Si Si Si O O Si O Si Si O O Si O Si O O Si O O Si O Si O Si Si O Si Si Si O O O O O O O O Si O O O O Si O O O O O O O O O O O O O O O O O O Hf Hf O O O O O O O O O Hf O O O O O O O O Hf O O O Hf O Hf O O Hf O Hf Hf Hf O O O Hf O O Hf Hf O O Hf O O Hf Hf O O O Hf Hf O O Hf Hf O Hf O O O O Hf Hf O O Hf O O O Ba Ag Ag O Ba O Ba O Ag O O Ba Ag", "tags": "10111100011101110101110110100110100001000111000001010100100100000101011121111211211122212221211122121122112222222211222211212111121121211212122111111111111111", "positions_angstrom": [[3.56, 5.847, 11.19], [4.583, 10.281, 6.154], [5.735, 7.713, 10.981], [1.003, 0.705, 10.466], [2.041, 6.645, 16.439], [8.191, 3.842, 10.125], [7.96, 3.932, 8.54], [3.571, 0.845, 5.396], [2.392, 4.998, 7.658], [1.336, 1.766, 12.841], [6.058, 6.81, 9.712], [8.394, 6.989, 12.069], [2.43, 1.911, 5.913], [0.492, 0.528, 13.603], [4.259, 2.966, 10.527], [3.508, 0.596, 10.004], [4.439, 0.126, 7.757], [1.267, 2.126, 11.224], [9.932, 1.533, 7.412], [8.851, 2.548, 10.877], [1.014, 9.68, 11.02], [4.677, 6.878, 11.88], [4.771, 2.489, 8.935], [3.864, 9.922, 11.094], [4.525, 4.557, 10.795], [3.667, 1.329, 8.559], [3.137, 6.46, 9.74], [2.744, 3.464, 5.485], [8.448, 7.494, 6.711], [9.448, 7.674, 13.078], [4.272, 10.251, 12.601], [3.612, 7.319, 6.441], [2.436, 5.524, 12.244], [7.721, 10.218, 5.973], [0.664, 5.128, 5.792], [2.115, 6.365, 8.49], [6.062, 6.389, 8.18], [8.033, 2.289, 12.204], [2.249, 4.91, 6.033], [8.604, 1.15, 8.266], [9.87, 1.815, 5.809], [2.581, 2.878, 10.652], [0.021, 8.803, 10.116], [7.095, 8.052, 11.832], [9.361, 3.34, 5.471], [0.924, 1.578, 5.344], [7.606, 2.42, 8.081], [9.434, 7.773, 7.989], [8.337, 8.736, 5.671], [9.986, 7.421, 9.464], [4.711, 6.505, 7.32], [1.402, 0.27, 14.936], [7.852, 10.403, 7.585], [5.016, 2.249, 11.747], [9.651, 4.77, 6.215], [9.295, 4.494, 7.788], [0.661, 6.366, 9.169], [6.132, 10.405, 5.627], [3.072, 6.178, 5.385], [8.956, 6.767, 10.532], [4.128, 8.732, 5.855], [7.008, 7.414, 7.405], [8.808, 6.131, 5.881], [6.715, 4.896, 8.169], [2.352, 7.602, 7.451], [0.574, 9.774, 12.574], [8.712, 0.802, 5.229], [2.494, 9.024, 11.0], [2.51, 1.845, 7.54], [8.81, 1.174, 9.888], [5.145, 9.121, 10.47], [10.421, 2.983, 11.019], [8.674, 1.645, 23.697], [3.515, 7.024, 19.635], [5.91, 8.841, 18.128], [5.005, 6.914, 18.266], [7.366, 8.439, 19.481], [8.644, 3.395, 21.743], [7.805, 5.738, 12.871], [9.87, 5.152, 20.064], [0.989, 8.631, 23.771], [9.83, 7.016, 18.087], [7.334, 5.39, 19.388], [2.071, 1.582, 19.962], [4.798, 5.133, 22.227], [8.677, 8.637, 23.707], [8.641, 10.384, 21.751], [4.615, 8.715, 20.079], [5.918, 3.386, 21.931], [3.428, 1.637, 23.709], [8.646, 6.895, 21.741], [1.768, 10.446, 17.905], [0.674, 6.889, 21.942], [3.275, 3.158, 19.653], [4.618, 1.52, 19.973], [1.787, 3.958, 18.68], [3.429, 8.628, 23.697], [7.388, 6.886, 23.323], [9.213, 1.647, 19.946], [10.054, 5.141, 22.228], [6.51, 5.214, 16.342], [9.633, 9.957, 17.946], [7.382, 3.39, 23.323], [3.394, 6.866, 21.749], [8.611, 6.908, 19.696], [3.144, 10.5, 19.645], [10.054, 8.636, 22.24], [3.388, 10.39, 21.752], [3.389, 3.377, 21.743], [3.427, 5.124, 23.703], [10.054, 1.638, 22.235], [0.987, 1.639, 23.765], [0.984, 5.139, 23.761], [7.385, 10.388, 23.331], [5.539, 1.625, 17.455], [1.777, 8.276, 16.384], [0.666, 3.388, 21.945], [2.138, 10.384, 23.34], [6.238, 8.634, 23.755], [0.667, 10.386, 21.957], [8.447, 3.487, 19.54], [5.812, 4.916, 18.074], [6.233, 5.137, 23.752], [4.365, 10.193, 17.77], [8.674, 5.145, 23.694], [0.36, 5.082, 18.139], [2.753, 10.326, 16.243], [9.498, 0.765, 14.075], [6.835, 3.01, 18.498], [2.137, 6.88, 23.334], [0.647, 8.696, 18.326], [2.094, 8.645, 19.73], [4.797, 1.638, 22.233], [0.715, 5.72, 16.207], [6.235, 1.643, 23.756], [6.548, 1.672, 15.86], [9.884, 8.655, 20.128], [4.805, 8.632, 22.23], [8.518, 10.278, 19.552], [5.913, 10.387, 21.946], [4.418, 3.392, 17.897], [2.138, 3.384, 23.332], [5.92, 6.883, 21.932], [4.294, 5.104, 20.05], [9.453, 3.744, 17.826], [9.048, 1.52, 16.363], [3.369, 3.761, 15.66], [5.024, 7.252, 15.624], [6.898, 0.23, 18.4], [6.233, 3.962, 13.194], [2.088, 6.583, 18.158], [7.018, 0.133, 12.87], [3.747, 1.539, 16.042], [3.767, 1.624, 13.702], [6.63, 8.442, 16.373], [3.283, 6.022, 15.664], [8.542, 6.743, 15.382], [0.802, 6.685, 12.693]]}, "structure_after_r2SCAN": {"cell_angstrom": [10.5, 10.5, 29.0], "elements": "Si Si Si O Si O Si O O O O Si Si Si Si O O Si O Si Si O O Si O Si O O Si O O Si O Si O Si Si O Si Si Si O O O O O O O O Si O O O O Si O O O O O O O O O O O O O O O O O O Hf Hf O O O O O O O O O Hf O O O O O O O O Hf O O O Hf O Hf O O Hf O Hf Hf Hf O O O Hf O O Hf Hf O O Hf O O Hf Hf O O O Hf Hf O O Hf Hf O Hf O O O O Hf Hf O O Hf O O O Ba Ag Ag O Ba O Ba O Ag O O Ba Ag", "tags": "10111100011101110101110110100110100001000111000001010100100100000101011121111211211122212221211122121122112222222211222211212111121121211212122111111111111111", "positions_angstrom": [[3.621, 5.782, 11.173], [4.583, 10.281, 6.154], [5.739, 7.75, 11.016], [1.02, 0.663, 10.278], [2.441, 6.737, 15.643], [8.13, 3.846, 10.128], [7.96, 3.932, 8.54], [3.571, 0.845, 5.396], [2.392, 4.998, 7.658], [1.19, 1.8, 12.592], [5.952, 6.94, 9.672], [8.438, 6.952, 11.879], [2.43, 1.911, 5.913], [0.499, 0.459, 13.313], [4.329, 2.963, 10.479], [3.561, 0.611, 10.042], [4.439, 0.126, 7.757], [1.26, 2.126, 10.978], [9.932, 1.533, 7.412], [8.899, 2.586, 10.822], [1.078, 9.63, 10.831], [4.687, 6.875, 11.894], [4.771, 2.489, 8.935], [3.764, 9.938, 11.178], [4.632, 4.537, 10.783], [3.667, 1.329, 8.559], [3.145, 6.397, 9.747], [2.744, 3.464, 5.485], [8.448, 7.494, 6.711], [9.596, 7.68, 12.714], [3.76, 10.213, 12.792], [3.612, 7.319, 6.441], [2.536, 5.365, 12.236], [7.721, 10.218, 5.973], [0.664, 5.128, 5.792], [2.115, 6.365, 8.49], [6.062, 6.389, 8.18], [8.257, 2.388, 12.25], [2.249, 4.91, 6.033], [8.604, 1.15, 8.266], [9.87, 1.815, 5.809], [2.639, 2.878, 10.563], [-0.024, 8.771, 10.074], [7.138, 8.016, 11.8], [9.361, 3.34, 5.471], [0.924, 1.578, 5.344], [7.606, 2.42, 8.081], [9.434, 7.773, 7.989], [8.337, 8.736, 5.671], [9.981, 7.383, 9.419], [4.711, 6.505, 7.32], [1.296, 0.515, 14.737], [7.852, 10.403, 7.585], [5.129, 2.18, 11.635], [9.651, 4.77, 6.215], [9.295, 4.494, 7.788], [0.674, 6.346, 9.182], [6.132, 10.405, 5.627], [3.072, 6.178, 5.385], [8.855, 6.692, 10.329], [4.128, 8.732, 5.855], [7.008, 7.414, 7.405], [8.808, 6.131, 5.881], [6.715, 4.896, 8.169], [2.352, 7.602, 7.451], [0.897, 9.68, 12.429], [8.712, 0.802, 5.229], [2.544, 8.955, 10.7], [2.51, 1.845, 7.54], [8.771, 1.169, 9.899], [5.201, 9.261, 10.81], [10.472, 3.031, 10.674], [9.056, 1.69, 22.899], [3.912, 7.083, 18.833], [6.277, 8.888, 17.256], [5.375, 6.977, 17.445], [7.763, 8.456, 18.584], [9.026, 3.44, 20.945], [7.927, 5.713, 12.724], [10.263, 5.208, 19.291], [1.372, 8.676, 22.972], [10.23, 7.054, 17.319], [7.726, 5.443, 18.61], [2.465, 1.612, 19.105], [5.181, 5.178, 21.429], [9.06, 8.682, 22.908], [9.024, 10.429, 20.953], [5.008, 8.767, 19.283], [6.301, 3.431, 21.132], [3.811, 1.682, 22.911], [9.029, 6.94, 20.943], [2.257, 10.344, 17.13], [1.056, 6.934, 21.143], [3.651, 3.188, 18.882], [5.014, 1.552, 19.163], [2.209, 4.133, 17.993], [3.812, 8.673, 22.899], [7.77, 6.931, 22.525], [9.57, 1.695, 19.131], [10.436, 5.186, 21.43], [6.846, 5.207, 15.62], [10.041, 9.999, 17.19], [7.765, 3.435, 22.525], [3.777, 6.911, 20.951], [9.008, 6.96, 18.912], [3.54, 10.499, 18.808], [10.436, 8.681, 21.442], [3.771, 10.435, 20.954], [3.772, 3.422, 20.945], [3.81, 5.169, 22.905], [10.437, 1.683, 21.437], [1.37, 1.684, 22.967], [1.367, 5.184, 22.963], [7.768, 10.433, 22.533], [5.829, 1.659, 16.738], [2.101, 8.33, 15.501], [1.049, 3.433, 21.146], [2.521, 10.429, 22.542], [6.621, 8.679, 22.957], [1.05, 10.431, 21.159], [8.822, 3.546, 18.75], [6.162, 4.97, 17.349], [6.616, 5.182, 22.954], [4.753, 10.22, 16.942], [9.057, 5.19, 22.896], [0.75, 5.16, 17.364], [3.048, 10.375, 15.294], [9.448, 0.412, 13.613], [7.212, 3.045, 17.735], [2.52, 6.925, 22.536], [1.084, 8.744, 17.555], [2.474, 8.674, 19.038], [5.18, 1.683, 21.435], [1.169, 5.72, 15.442], [6.618, 1.688, 22.958], [6.771, 1.769, 15.102], [10.264, 8.69, 19.35], [5.188, 8.677, 21.432], [8.892, 10.303, 18.74], [6.296, 10.432, 21.148], [4.782, 3.452, 17.152], [2.52, 3.429, 22.534], [6.302, 6.928, 21.134], [4.713, 5.169, 19.276], [9.835, 3.846, 17.047], [9.303, 1.621, 15.746], [3.408, 3.907, 15.156], [5.422, 7.409, 14.431], [7.286, 0.278, 17.585], [6.392, 3.929, 13.211], [2.449, 6.742, 17.371], [7.035, 0.21, 12.71], [3.962, 1.612, 15.452], [3.58, 2.04, 13.223], [6.941, 8.569, 15.488], [3.757, 6.13, 15.014], [8.873, 6.768, 14.952], [0.892, 6.581, 12.482]]}, "run_times": ["melt and quench of 2 cells with the learned potential PET-MAD, 64 runs (158 atoms): 1,926 to 5,491 s each on 4 vCPUs (AMD EPYC, Intel Xeon).", "r²SCAN relaxation, 122 runs (158 atoms): 113 to 1,238 s each on 16 vCPUs (AMD EPYC, Intel Xeon).", "HSE06 single point, 3 runs (158 atoms): 436 to 869 s each on 16 vCPUs (AMD EPYC, Intel Xeon)."]}